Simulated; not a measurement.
{"film": "amorphous Si₂N₂O", "guest": "Au", "charge": "0", "method": "Plane-wave PAW DFT in our DFT code, at Γ, in fixed periodic cells with one added atom of the guest. Many starts were proposed by a learned potential, and r²SCAN found every structure here, with a cutoff of 330 eV, coarse grids and a held total spin. Energies are single points at those structures, with a free spin and the program's search for lower electronic states, in r²SCAN, r²SCAN+rVV10 and PBEsol at 570 eV, and in HSE06 and DD-PBE0 at 510 eV. (The cutoffs are smooth, and the program's warnings quote their upper ends, 10% higher.) Another method may prefer another site, spin or path than r²SCAN's. DD-PBE0 is PBE0 with 1/ε∞ of exact exchange, here 0.3. A full shell with a wide gap was tested for a magnetic state only in r²SCAN. There is no spin–orbit coupling, and no thermal or zero-point term. A cell's highest filled and lowest empty Kohn–Sham levels are given where they lie at the guest, shifted for its images, which can put them outside the gap.", "cells": "The film is modelled by 6 periodic cells, with no surface, which were chosen from 32 for a low energy, a wide gap and few dangling bonds. First the learned potential PET-MAD-S 1.6 quenched 1 from the melt at a median rate of about 60 K/ps, with springs to keep hot anions from pairing; learned NEP potentials quenched 5 from the melt at a median rate of about 4 K/ps and a chosen density, with springs against gas molecules, and the learned PET-MAD-S 1.6 annealed those. r²SCAN, in an earlier build of our DFT code, then aged each by keeping whichever of over 100 local disturbances lowered it, and r²SCAN+rVV10 relaxed it to zero stress. This record uses 3 of them.", "check_against_measurements": "This film and charge haven't been checked. In the method's main check, which it missed, singly charged ions' barriers in SiO₂ and As₂Se₃ were about a quarter too low. Six looser comparisons were from 56% too low to 31% too high, and four disputed or doubtful measurements were missed by factors of 2 to 9.", "known_errors": "Cells' barriers scatter by a median 21% of their mean. A missed chain leaves a barrier too high, and a missed site too low. Searched twice as hard from another seed, 11 barriers under 2.8 eV moved by a mean of 7% (37% at worst). Higher ones are usually too high: 11 moved by a mean of 12% (39% at worst), mostly downwards. The RPA, at r²SCAN's structures, differed from 113 full shells' barriers by a mean of 4%, and VASP's r²SCAN from 14 barriers by 1%. In cells four times as large, 9 barriers at charge +1 moved by a mean of 1.4%, and 3 other saddles weren't found again. Real films have rarer and deeper traps, and other defects, than a few small cells do.", "film_alone": {"atoms_in_a_cell": {"N": 44, "O": 22, "Si": 44}, "density_g_per_cm3": 2.84, "r²SCAN_permittivity_at_Γ_as_a_median_of_three_cells": {"static": 6.3, "optical": 3.3}, "gap_at_Γ_eV": {"r²SCAN": 3.74, "r²SCAN+rVV10": 3.68, "PBEsol": 3.19, "HSE06": 4.68, "DD-PBE0": 5.89}, "flaws_summed_over_these_cells": {"O with 3 bonds": 1, "Si with 5 bonds": 1, "N with 4 bonds": 1, "N with 2 bonds": 1}}, "definitions": "A cell's barrier is the highest top on the lowest chain of hops found that takes the guest from its lowest site to a site at least 10 Å away, and counts from the lowest site. The search, in r²SCAN, pulled the guest from the low sites in many directions, ran elastic bands between some of them, converged the saddles that mattered, and relaxed to both sides of each. The other methods were run only at the first site and r²SCAN's one or two highest tops, so they can miss their own highest. It's that atom's own barrier, with no field and no other defect. The charge is the whole cell's, and the barrier has no correction for its images. The film's strain energy is that of its atoms as they stand, with the guest taken away, over the untouched film. Its lasting change compares the last site with the first, each emptied and relaxed. Two of the film's atoms count as bonded up to 0.33 Å over their covalent radii's sum, unless both are Si, Ge, B or P and they share two or more N, O or C neighbours. A bond is listed as broken or made only if their distance also changes by over 0.5 Å, and a metal's contacts with metals, Si or Ge aren't listed.", "this_charge's_mean_energy_over_the_stablest_at_mid-gap_eV": {"r²SCAN": 0.81, "HSE06": 0.62}, "mean_barrier_eV": {"r²SCAN": 2.43, "r²SCAN+rVV10": 2.4, "PBEsol": 2.07, "HSE06": 2.3, "DD-PBE0": 2.33}, "methods_spread_percent_of_r²SCAN's": 15, "methods_agree_on_the_cells'_order": true, "rates": {"about": "log₁₀ of the rate a second of such a move, from each method's mean barrier, with an assumed prefactor of 10¹³ a second, no field, and the film and the charge unchanged. An error of 0.2 eV is 1.5 powers of ten at 400 °C.", "100 °C": {"r²SCAN": -19.8, "r²SCAN+rVV10": -19.4, "PBEsol": -15.0, "HSE06": -18.1, "DD-PBE0": -18.5, "r²SCAN's_slowest_and_fastest_cells": [-34.7, -12.2]}, "400 °C": {"r²SCAN": -5.2, "r²SCAN+rVV10": -5.0, "PBEsol": -2.5, "HSE06": -4.2, "DD-PBE0": -4.4, "r²SCAN's_slowest_and_fastest_cells": [-13.4, -1.0]}}, "by_cell": {"cell 1": {"search": "163 pulls and 16 bands met 34 sites and 6 converged saddles, in 4,719 force calls, of which the last 3,752 gained little or nothing.", "barrier_eV": {"r²SCAN": 1.86, "r²SCAN+rVV10": 1.85, "PBEsol": 1.57, "HSE06": 1.74, "DD-PBE0": 1.77}, "r²SCAN": {"lowest_site": {"film's_bonds_changed": {"broken": {"Si–N": 1}}, "neighbours_Å": "N 2.15, Si 2.32, N 2.50, Si 2.64", "guest's_Bader_charge_e": -0.25, "cell's_moment_μB": 1.0, "guest's_Hirshfeld_moment_μB": 0.28, "highest_filled_level": {"over_the_film's_valence_edge_eV": 0.89, "share_on_the_guest": 0.28}, "lowest_empty_level": {"over_the_film's_valence_edge_eV": 1.79, "share_on_the_guest": 0.29}, "film's_strain_energy_eV": 2.99, "atoms_within_3.6_Å_of_the_guest_xyz": "N -1.87 0.21 1.05; Si -1.02 1.72 -1.17; N 2.16 1.26 -0.10; Si 1.98 0.23 -1.74; O -1.40 0.79 -2.43; N 1.61 -1.58 1.87; Si -1.38 -0.10 2.64; O 0.09 0.60 2.93; N 0.29 2.78 -1.22; O 2.41 -1.35 -1.53; Si -2.92 1.48 0.84; N -1.04 -1.77 2.69; Si 1.69 2.96 -0.21; Si 1.43 -0.31 3.11; Si -0.62 -0.32 -3.42; N -2.32 2.57 -0.43; N 1.08 -0.03 -3.34; Si 3.25 0.84 1.18; Si 0.34 -2.72 2.28"}, "highest_top": {"distance_from_the_lowest_site_Å": 10.1, "film's_bonds_changed_since_then": {"made": {"Si–N": 1}}, "neighbours_Å": "O 2.45, N 2.56, O 2.60, Si 2.62, N 2.62, Si 2.65, Si 2.75, Si 2.78", "guest's_Bader_charge_e": -0.12, "cell's_moment_μB": 1.0, "guest's_Hirshfeld_moment_μB": 0.41, "highest_filled_level": {"over_the_film's_valence_edge_eV": 1.7, "share_on_the_guest": 0.41}, "lowest_empty_level": {"over_the_film's_valence_edge_eV": 2.36, "share_on_the_guest": 0.41}, "film's_strain_energy_eV": 1.08, "atoms_within_3.6_Å_of_the_guest_xyz": "O 2.13 0.92 -0.78; N 1.21 1.13 1.96; O -1.27 -1.79 -1.39; Si 0.29 -2.29 -1.24; N -2.47 0.53 -0.71; Si 1.68 2.01 0.41; O -1.87 -1.35 1.38; Si -0.28 2.00 1.87; Si -2.60 0.05 0.98; O 0.71 -2.84 0.25; N -1.92 1.43 1.80; Si -2.13 -0.58 -2.03; N 0.26 3.05 0.58; Si 2.23 0.03 -2.21; N 1.60 -1.60 -2.19"}, "hops": [{"top_eV": 1.69, "neighbours_at_the_top_Å": "Si 2.34, O 2.34, N 2.44, O 2.55, Si 2.56", "next_site_eV": 0.06, "neighbours_there_Å": "O 2.43, Si 2.53", "guest_moves_Å": 5.9, "film's_largest_move_Å": 0.8, "lesser_sites_passed": 1}, {"top_eV": 1.29, "neighbours_at_the_top_Å": "O 2.31, O 2.56, Si 2.68", "next_site_eV": 0.51, "neighbours_there_Å": "N 2.46, Si 2.99, Si 3.00", "guest_moves_Å": 4.1, "film's_largest_move_Å": 0.4}, {"top_eV": 1.86, "neighbours_at_the_top_Å": "O 2.45, N 2.56, O 2.60, Si 2.62, N 2.62, Si 2.65, Si 2.75, Si 2.78", "next_site_eV": 1.05, "neighbours_there_Å": "N 2.24, O 2.42, Si 2.47", "guest_moves_Å": 4.2, "film's_largest_move_Å": 0.5}], "film's_bonds_changed_at_the_end": {"made": {"Si–N": 1}}, "lasting_change_in_the_film_eV": 0.0}}, "cell 2": {"search": "253 pulls and 14 bands met 54 sites and 14 converged saddles, in 7,288 force calls, of which the last 3,732 gained little or nothing.", "barrier_eV": {"r²SCAN": 1.9, "r²SCAN+rVV10": 1.86, "PBEsol": 1.67, "HSE06": 1.77, "DD-PBE0": 1.79}, "r²SCAN": {"lowest_site": {"film's_bonds_changed": {"broken": {"Si–N": 1}}, "neighbours_Å": "N 2.19, Si 2.27, O 2.41", "guest's_Bader_charge_e": -0.25, "cell's_moment_μB": 1.0, "guest's_Hirshfeld_moment_μB": 0.35, "highest_filled_level": {"over_the_film's_valence_edge_eV": 1.47, "share_on_the_guest": 0.35}, "lowest_empty_level": {"over_the_film's_valence_edge_eV": 2.38, "share_on_the_guest": 0.35}, "film's_strain_energy_eV": 2.01, "atoms_within_3.6_Å_of_the_guest_xyz": "N 1.13 -1.72 0.76; Si 1.88 0.25 -1.24; O -1.60 0.91 1.55; N -1.44 0.83 -2.22; O -1.06 -2.01 -1.71; Si -0.07 -2.40 1.66; N 2.38 1.70 -0.36; O 0.29 2.87 0.68; O -1.38 -1.55 2.19; Si -1.00 2.46 1.58; N 1.36 0.46 -2.90; Si -1.84 -0.86 -2.57; Si 1.21 3.00 -0.64; N 3.02 -1.02 -1.00; Si -0.04 1.55 -3.02; Si -2.03 -0.18 2.73; Si 2.57 -2.28 0.10"}, "highest_top": {"distance_from_the_lowest_site_Å": 9.5, "film's_bonds_changed_since_then": {"broken": {"Si–O": 1}, "made": {"Si–N": 1}}, "neighbours_Å": "N 2.39, N 2.45, O 2.45, Si 2.66", "guest's_Bader_charge_e": 0.37, "cell's_moment_μB": 1.0, "lowest_empty_level": {"over_the_film's_valence_edge_eV": 2.2, "share_on_the_guest": 0.42}, "film's_strain_energy_eV": 2.35, "atoms_within_3.6_Å_of_the_guest_xyz": "N -1.24 -0.74 1.90; N 1.91 -1.52 0.19; O 2.14 1.19 -0.08; Si -2.08 0.81 1.44; N -2.58 0.76 -0.25; Si 2.62 -0.22 -0.74; N -2.03 -1.93 -0.60; O 1.96 -0.24 -2.18; Si -1.53 -2.34 1.12; N -1.51 2.46 1.08; Si -1.91 2.39 -0.64; O -0.27 -1.29 -3.00; Si 1.11 -3.12 -0.16; N -0.04 -3.19 1.10; Si -1.15 -2.41 -2.09; N 1.55 -0.72 2.96; Si -0.12 -0.85 3.31; Si -3.28 -0.68 -0.89; Si 2.58 -1.46 1.87; N -0.65 2.98 -1.79; Si 2.19 2.74 0.46"}, "hops": [{"top_eV": 1.66, "neighbours_at_the_top_Å": "N 2.24, Si 2.56, N 2.64, Si 2.70, Si 2.81", "next_site_eV": 0.55, "neighbours_there_Å": "N 2.44, O 2.48, Si 2.88, Si 2.97", "guest_moves_Å": 3.0, "film's_largest_move_Å": 0.6}, {"top_eV": 0.92, "neighbours_at_the_top_Å": "O 2.42, N 2.51", "next_site_eV": 0.09, "neighbours_there_Å": "Si 2.35, O 2.37, N 2.45", "guest_moves_Å": 4.7, "film's_largest_move_Å": 0.4, "lesser_sites_passed": 1}, {"top_eV": 1.03, "neighbours_at_the_top_Å": "N 2.21, O 2.27, Si 2.53", "next_site_eV": 0.53, "neighbours_there_Å": "N 2.09, O 2.13", "guest_moves_Å": 0.4, "film's_largest_move_Å": 0.9}, {"top_eV": 1.9, "neighbours_at_the_top_Å": "N 2.39, N 2.45, O 2.45, Si 2.66", "next_site_eV": 1.64, "neighbours_there_Å": "N 2.08, O 2.17, Si 2.51, N 2.55", "guest_moves_Å": 3.5, "film's_largest_move_Å": 0.2, "lesser_sites_passed": 1}], "film's_bonds_changed_at_the_end": {"broken": {"Si–O": 1}, "made": {"Si–N": 1}}, "lasting_change_in_the_film_eV": 0.0}}, "cell 3": {"search": "46 paths that a learned potential proposed, 2234 pulls (503 of them drawing together atoms of the film that had lost a bond) and 28 bands met 359 sites and 148 converged saddles, in 56,065 force calls, of which the last 7,319 gained little or nothing. It had gone on from a lower site that was found after it first ended.", "barrier_eV": {"r²SCAN": 3.53, "r²SCAN+rVV10": 3.48, "PBEsol": 2.97, "HSE06": 3.39, "DD-PBE0": 3.44}, "r²SCAN": {"lowest_site": {"film's_bonds_changed": {"broken": {"Si–O": 2}, "made": {"Si–O": 2}}, "neighbours_Å": "N 2.22, Si 2.27, Si 2.56", "guest's_Bader_charge_e": -0.66, "cell's_moment_μB": 1.0, "film's_strain_energy_eV": 2.58, "atoms_within_3.6_Å_of_the_guest_xyz": "N 0.04 2.14 0.59; Si -0.75 -2.06 -0.60; Si -1.63 1.96 -0.23; N -2.59 0.83 -1.16; N -0.38 -3.07 0.75; Si -0.08 2.27 2.34; N -3.06 -0.45 1.06; O -0.02 -2.72 -1.89; N -0.92 1.00 3.05; Si 1.41 3.10 0.03; Si -3.30 -0.61 -0.62; N -2.49 -2.04 -1.16; N 3.34 0.60 -0.95; N 1.40 2.79 -1.67; O 2.49 -2.17 -1.38"}, "highest_top": {"distance_from_the_lowest_site_Å": 8.7, "film's_bonds_changed_since_then": {"broken": {"Si–N": 5, "Si–O": 1}, "made": {"Si–N": 4, "Si–O": 1}}, "neighbours_Å": "O 2.05, N 2.10, O 2.50, O 2.56", "guest's_Bader_charge_e": 0.4, "cell's_moment_μB": 1.0, "film's_strain_energy_eV": 3.69, "atoms_within_3.6_Å_of_the_guest_xyz": "O -0.83 -1.39 1.26; N 0.97 1.04 -1.54; O -2.06 0.78 1.20; O 0.45 -1.69 -1.87; N -0.33 2.70 0.23; Si 0.61 -2.20 1.56; Si 0.63 -0.29 -2.70; Si 2.50 1.09 -0.64; Si 0.06 2.60 -1.45; N 3.01 -0.32 0.17; O 1.69 -1.15 2.25; Si -2.17 -0.50 2.19; Si -1.94 2.40 0.82; O 2.25 2.34 0.42; N -0.97 -0.18 -3.29; Si 1.01 3.02 1.30; N 1.23 -3.28 0.31; Si 1.39 -2.92 -1.39; N -3.18 -0.43 -1.62"}, "hops": [{"top_eV": 2.04, "neighbours_at_the_top_Å": "N 2.21, Si 2.32, N 2.36, N 2.64, Si 2.74, Si 2.99", "next_site_eV": 0.69, "neighbours_there_Å": "N 2.21, Si 2.27, Si 2.58", "guest_moves_Å": 0.1, "film's_largest_move_Å": 1.2, "lesser_sites_passed": 2}, {"top_eV": 2.89, "neighbours_at_the_top_Å": "O 2.45, N 2.46, N 2.46, Si 2.63, Si 2.67, Si 2.97", "next_site_eV": 1.81, "neighbours_there_Å": "Si 2.46, N 2.48, O 2.48, O 2.52", "guest_moves_Å": 4.9, "film's_largest_move_Å": 0.9, "lesser_sites_passed": 1}, {"top_eV": 2.89, "neighbours_at_the_top_Å": "Si 2.32, O 2.33, O 2.37", "next_site_eV": 1.24, "neighbours_there_Å": "Si 2.23, N 2.23, N 2.59", "guest_moves_Å": 1.0, "film's_largest_move_Å": 1.4, "lesser_sites_passed": 3}, {"top_eV": 3.17, "neighbours_at_the_top_Å": "N 2.07, O 2.19, N 2.25, Si 2.29", "next_site_eV": 1.47, "neighbours_there_Å": "N 2.21, Si 2.31, O 2.52", "guest_moves_Å": 5.1, "film's_largest_move_Å": 1.0, "lesser_sites_passed": 4}, {"top_eV": 3.53, "neighbours_at_the_top_Å": "O 2.05, N 2.10, O 2.50, O 2.56", "next_site_eV": 1.53, "neighbours_there_Å": "O 1.99, N 2.12, Si 2.47, O 2.57", "guest_moves_Å": 4.6, "film's_largest_move_Å": 1.6, "lesser_sites_passed": 6}, {"top_eV": 3.47, "neighbours_at_the_top_Å": "Si 2.26, N 2.37, O 2.38, O 2.53, Si 2.82", "next_site_eV": 2.38, "neighbours_there_Å": "N 2.40, O 2.53, Si 2.69, Si 2.96, Si 2.98", "guest_moves_Å": 4.0, "film's_largest_move_Å": 1.6, "lesser_sites_passed": 2}], "film's_bonds_changed_at_the_end": {"broken": {"Si–N": 4, "Si–O": 1}, "made": {"Si–N": 4, "Si–O": 1}}, "lasting_change_in_the_film_eV": -1.2}}}, "doubts": ["Some of these results are doubtful; see the notes after them."], "notes_on_the_results": {"doubts": ["At the highest top in cell 2, in r²SCAN, r²SCAN+rVV10, PBEsol, HSE06 and DD-PBE0, much of the spin lies in the film, away from the guest.", "At the lowest site in cell 3, in r²SCAN, r²SCAN+rVV10, PBEsol, HSE06 and DD-PBE0, a hole lies in the film, or in a new bond between its anions.", "At the highest top in cell 3, in r²SCAN, r²SCAN+rVV10, PBEsol, HSE06 and DD-PBE0, much of the spin lies in the film, away from the guest.", "In the single step over the highest top in cell 3, one of the film's atoms moves 1.4 Å, and the guest only 0.1 Å. That may be what frees the guest, or a lower chain may avoid it."]}, "run_times": ["further relaxations at one charge, in r²SCAN at the searches' cutoff, in our DFT code, 3 runs (111 atoms): 83 to 98 s each on one H100.", "a stretch of the search for hops, in r²SCAN at the searches' cutoff, in our DFT code, 8 runs (111 atoms): 588 to 3,103 s each on one H100.", "bands that could complete a lower chain, in r²SCAN at the searches' cutoff, in our DFT code, 4 runs (111 atoms): 38 to 62 s each on one H100.", "single points in r²SCAN, with the search for lower states, in our DFT code, 10 runs (110 to 111 atoms): 110 to 658 s each on 8 vCPUs (AMD EPYC 9755).", "single points in r²SCAN, then r²SCAN+rVV10, then PBEsol, with the search for lower states, in our DFT code, 8 runs (111 atoms): 188 to 304 s each on 8 vCPUs (AMD EPYC 9755).", "single points in HSE06, then DD-PBE0, with the search for lower states, in our DFT code, 8 runs (111 atoms): 21 to 45 s each on one H100.", "relaxations of the film with the guest taken out, in r²SCAN at the searches' cutoff, in our DFT code, 4 runs (110 atoms): 126 to 194 s each on 4 vCPUs (AMD EPYC 9755).", "searches for saddles and their ends with a learned potential, and not DFT, 4 runs (111 atoms): 359 to 411 s each on one shared H100.", "saddles from proposed paths, in r²SCAN at the searches' cutoff, in our DFT code, 2 runs (111 atoms): 359 to 435 s each on one H100."]}